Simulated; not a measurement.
{"formula": "LaInS3", "space_group": "P2_1/m", "property": "spin–orbit splittings at the band edges", "method": {"name": "r²SCAN with spin–orbit coupling", "program": "dft", "known_error": "In our tests on 11 semiconductors with no atom heavier than tellurium, r²SCAN's split-off energies were typically 5% under the measured ones (in Carrier and Wei, arXiv:cond-mat/0403409), while its gaps are usually too narrow, and its spin splittings have had only one test against measurement (Sakano et al., arXiv:1205.3005)."}, "notes": ["The bands, and so the gap, were made self-consistent with spin–orbit coupling, with no atom moved.", "The crystal has an inversion, which with time reversal keeps every level twofold, so no band's spins are split.", "Coordinates of k are in the reciprocal axes of the conventional cell.", "The remaining notes are on the crystal's structure and ground state.", "The gap in r²SCAN+rVV10 is typically 20 to 30% too narrow, by our tests."], "values": {"r²SCAN_gap_without_the_coupling_eV": 2.27, "r²SCAN_gap_with_the_coupling_eV": 2.27, "valence_top_at": "near k = (0.25, 0.44, −0.17)", "conduction_bottom_at": "zone-boundary point k = (0, 0, 0.5)", "valence_spin_splitting_meV": 0, "valence_spin_splitting_coefficient_α_eV_Å": 0, "conduction_spin_splitting_meV": 0, "conduction_spin_splitting_coefficient_α_eV_Å": 0}, "structure": {"cell": {"a": 7.173, "b": 5.104, "c": 7.367, "beta": 103.12}, "sites": [["La", "2e", 0.0613, 0.25, 0.2554], ["In", "2e", 0.4756, 0.25, 0.6904], ["S", "2e", 0.1284, 0.25, 0.6631], ["S", "2e", 0.4866, 0.25, 0.3443], ["S", "2e", 0.7936, 0.25, 0.9079]], "relaxed_in": "r²SCAN+rVV10", "starting_structure": "a calculated one from the Alexandria database"}, "ground_state": {"method": "r²SCAN+rVV10", "program": "dft", "energy_above_hull_meV_per_atom": 105, "magnetic_order": "none"}, "notes_on_the_results": {"notes": ["Without the coupling, neither edge is a threefold level that lies clear of the other bands, so no split-off energy is given.", "The remaining notes are on the crystal's structure and ground state.", "Another structure of this formula, one from OQMD in space group Pnma, lies 104 meV per atom below the crystal."]}, "run_times": {"this_property": ["r²SCAN single point, 2 runs (10 atoms): 7 s (36 k-points) and 15 s (150 k-points) on 4 vCPUs (Intel Xeon).", "r²SCAN single point with band energies (10 atoms, 36 k-points, bands at 103 k-points): 6 s on 16 vCPUs (AMD EPYC).", "r²SCAN single point with band energies, 2 runs (10 atoms, 36 k-points): 9 s (bands at 26 k-points) and 13 s (bands at 55 k-points) on 4 vCPUs (Intel Xeon).", "r²SCAN+SOC single point with band energies (10 atoms, 36 k-points, with a search for the band edges over many further k-points): 10 s on 16 vCPUs (AMD EPYC).", "Together these used 7.2 vCPU-minutes."]}}